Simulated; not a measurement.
{"formula": "Ta2O5", "space_group": "Cm", "property": "point defect", "of": {"defect": "Nb on Ta's site", "site": ["Ta", "2a", 0.4796, 0, 0.4523]}, "method": {"name": "HSE06 supercell at one k-point, with the atoms held where r²SCAN left them after a search in PBEsol, and corrected for its size", "program": "VASP 6.6.1, with our DFT code for the band gap and the permittivities, and pydefect 0.10.1 for the correction", "known_error": "Twelve levels of V to Ni in five semiconductors, none an oxide or halide, lay 0.2 eV too near the valence band on average and up to 0.75; those tests had no 4d or 5d guest."}, "notes": ["An electron that might trap itself beside it wasn't sought. This Nb has no valence electron left to give once the defect's charge is 0, so at +2 the further holes are on the host's atoms. Only the nearest neighbours are listed, so longer bonds may be left out.", "In such a compound of Ta, HSE06's gap may be too wide as well as too narrow, and the levels' depths err with it.", "The remaining notes are on the crystal's structure and ground state.", "In a wide-gap oxide of Ti, V, Nb, Ta, Mo or W, the gap in r²SCAN is typically 0 to 15% below the measured edge of absorption, by our tests."], "caution": "Some of these results are doubtful; see the notes after them.", "structure": {"cell": {"a": 12.646, "b": 6.989, "c": 7.149, "beta": 121.84}, "sites": [["Ta", "2a", 0, 0, 0], ["Ta", "2a", 0.0483, 0, 0.5536], ["Ta", "2a", 0.4796, 0, 0.4523], ["Ta", "2a", 0.5438, 0, 0.0457], ["Ta", "4b", 0.2739, 0.2641, 0.0405], ["O", "2a", 0.0739, 0, 0.3191], ["O", "2a", 0.3158, 0, 0.161], ["O", "2a", 0.5091, 0, 0.7393], ["O", "2a", 0.5946, 0, 0.3662], ["O", "2a", 0.7285, 0, 0.1449], ["O", "2a", 0.8262, 0, 0.9457], ["O", "2a", 0.9562, 0, 0.7042], ["O", "4b", 0.1249, 0.208, 0.0603], ["O", "4b", 0.165, 0.1949, 0.737], ["O", "4b", 0.4238, 0.2005, 0.9943], ["O", "4b", 0.4255, 0.269, 0.3751]], "relaxed_in": "r²SCAN", "starting_structure": "a calculated one from the Materials Project"}, "values": {"host_band_gap_eV": 4.64, "stable_charges": null, "transition_levels": [{"charges": "+2/+1", "above_valence_band_eV": null, "below_conduction_band_eV": null}, {"charges": "+1/0", "above_valence_band_eV": null, "below_conduction_band_eV": null}, {"charges": "0/-1", "above_valence_band_eV": 4.19, "below_conduction_band_eV": 0.44}]}, "ground_state": {"method": "r²SCAN", "program": "our DFT code", "energy_above_hull_meV_per_atom": 56, "magnetic_order": "none"}, "notes_on_the_results": {"notes": ["Charges from +2 to −2 were calculated, in a supercell of 84 atoms whose images lie 10.0 Å apart. There, at one mean-value k-point, away from Γ, VASP relaxed 19 defect structures with PBEsol, and then, with r²SCAN, the best at each charge that the defect held. A relaxation stops, often at its first step in the second functional, once it is predicted to gain under 4 meV more in the first or 8 meV in the second, and that gain is counted. One that runs out of steps may have up to 50 meV left. The size correction (after Kumagai and Oba) uses a static permittivity of 22 to 33 by axis. Of three sites it is on the one that is lowest at a charge of 0, by 0.20 and 0.23 eV in PBEsol. Its other charges were started only there, and on another site its levels may differ. Of the five sites that Ta has, only three were calculated.", "VASP then ran HSE06 on four of the defect's structures and on the perfect cell, with the atoms held. Those are the states that were stable in r²SCAN or might become so, with any other spin that lay lowest in PBEsol but that neither of the two could hold, and the hybrid hasn't tested any other charge. The valence-band top is the perfect cell's highest level, moved by r²SCAN's step from its k-point to the true top, and the gap of 4.6 eV is HSE06's by our DFT code. These values leave out spin–orbit coupling, which narrows the ground state's gap by 0.04 eV.", "The study in r²SCAN has these doubts. A hole traps itself beside it by 0.66 eV, and in the perfect crystal by 0.72 eV, so the defect hardly binds it, and the energy and levels at a charge of +1 aren't counted. Whether a charge more positive than 0 is stable isn't known, since that turns on an energy that this method can't give. The hybrid ran only on its structures, so a level beside a charge of +1 isn't settled here either.", "As the Fermi level rises through the gap, the defect's charge seems to go from +2 to +1, then 0, then −1. (+2/+1) isn't settled, and came out 0.11 eV above the valence-band top and 4.52 eV below the conduction-band bottom. (+1/0) isn't settled, and came out 0.65 eV above the valence-band top and 3.99 eV below the conduction-band bottom. (0/−1) lies 4.19 eV above the valence-band top and 0.44 eV below the conduction-band bottom.", "Counting from the valence-band top, the study from r²SCAN's energies, in the same gap, has (+2/+1) unsettled at 0.01 eV; (+1/0) at 0.66 eV; (0/−1) at 4.12 eV. That study's energy at a charge of +1 isn't plain r²SCAN's, whose self-interaction tends to spread a carrier. The trapped hole's energy is taken from its orbital, as calculated in the same structure without that carrier. Not all of that study's levels are settled.", "At a charge of 0, it has 5 O at 1.87 to 2.06 Å, where Ta had 5 O at 1.85 to 2.02 Å. At a charge of −1, with one unpaired electron and 63% of the atoms' spin on one Nb, it has 5 O at 1.87 to 2.06 Å, where Ta had 5 O at 1.85 to 2.02 Å. At a charge of +1, with one unpaired electron and 61% of the atoms' spin on one O, it has 5 O at 1.86 to 2.09 Å, where Ta had 5 O at 1.85 to 2.02 Å. At a charge of +2, it has 6 O at 1.81 to 2.12 Å, where Ta had 5 O at 1.85 to 2.02 Å, and lies 0.5 Å off the site, and 2 O atoms have moved 0.8 Å off their sites, and two O have formed a bond of 1.50 Å.", "At a charge of −1, HSE06 leaves a force of 1.0 eV/Å, net of any in the perfect cell, on an atom, so that state might gain up to some tenths of an eV by relaxing. With self-interaction taken out, the study in r²SCAN traps a hole 0.66 eV from the valence-band top, at a charge of +1. Methods can differ by half an eV or more on such a carrier, even on one structure.", "Where Nb has a partly filled d or f shell, its levels are less sure, since its structures and spins come from semilocal functionals, and a hybrid too can misplace such a shell. That near the valence-band top, and at so high a charge, (+2/+1) may not lie in the gap at all, given the error of the correction for the cell's size.", "The remaining notes are on the crystal's structure and ground state.", "The crystal lies 56 meV per atom above another structure of this formula, one built by analogy with a form of Nb₂O₅, in space group C2/c.", "Another structure of this formula, one from the Materials Project in space group C2/m, lies 42 meV per atom below the crystal."]}, "run_times": {"this_property": ["Our DFT code, r²SCAN single point (21 atoms, 48 k-points): 16 s on 4 vCPUs (AMD EPYC).", "Our DFT code, HSE06 single point with band energies (21 atoms, 3×3×3 k-mesh, bands at 6 k-points): 1.9 min on 16 vCPUs (AMD EPYC).", "Our DFT code, r²SCAN single point with band energies (21 atoms, 75 k-points, bands at 4 k-points): 26 s on 4 vCPUs (AMD EPYC).", "Our DFT code, r²SCAN DFPT Γ-point phonons, permittivity and Born charges with their ground state (21 atoms, 48 k-points, further k-points of its own for the field's response): 69 s on 16 vCPUs (AMD EPYC).", "pydefect, finite-size charge corrections, 26 runs: 2 to 9 s each on 4 vCPUs, summing to 73 s.", "Its runs, timed or not, include those on the perfect crystal, and the semilocal search for the defect's structures."]}}